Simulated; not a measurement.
{"material": "amorphous SiO₂/largely crystalline HfO₂ with an oxide layer of Gd, at 3.6×10¹⁴ cations/cm²", "family": "thinner and thicker dipole layers between amorphous silica and largely crystalline hafnia", "design": {"dopant": "Gd", "codopant": null, "share": 50, "cations": 4}, "added_cations_1e14_per_cm2": {"Gd": 3.63}, "method": "Learned potentials made this structure. NEP89 quenched the two films, and PET-MAD relaxed them, and then, with every mass set to 25 u, melted the middle of the stack at 5000 K, held it at 3200 K for 4.5 ps, cooled it to 1400 K in 9 ps and then to 100 K, and relaxed it. r²SCAN in VASP at 420 eV (PAW, Γ point, dipole correction) then relaxed it for up to 12 steps, towards 0.12 eV/Å. Atoms tagged 0 stayed where the potentials put them, and those tagged 2 moved as one body. A threshold shift is the vacuum step of a blank, which is the same stack with a layer of HfO₂, less this stack's. The learned potential is poor for open 4f shells, so it melted Y in place of Gd, and only the DFT relaxation tells the two apart. There Gd is trivalent, with its 4f electrons held in the core, so their levels are left out of the gap. Our DFT code has no PAW file of Eu, Gd or Yb with 4f in the core, so VASP calculated these cells. The undoped ones are our DFT code's. The blank's layer has as many cations as this one. What HSE06 adds to the blank is taken from a blank with eight. No cell was tested for whether bonds still join the silica to the hafnia.", "check_against_measurements": "At this dose the method failed its check. With La, Al and Y, mean shifts from the blank were 0.165 V off, where predicting no shift gives 0.166, though the three came out in the measured order. From the stack with no layer, which wasn't the check's zero, they were 0.05 V off. The measured values were interpolated or scaled from other doses, and the other elements and quantities are unchecked at this one. Measured with Gd alone, in other stacks: about −0.35 V from a cap of unknown dose, though +0.11 V without the gate's silicon overlayer (Caraveo-Frescas et al., Applied Physics Letters, 2012).", "limits": "There is no silicon channel, gate metal or fixed charge, and the layer was put at the interface by hand. The potentials have no explicit long-range electrostatics. PET-MAD's energies favour large dipoles more than r²SCAN's do, so it probably exaggerates differences between layers. The slab's free faces can set its gap. The melt's height is fixed by an assumed volume for each oxide, which the added thickness mostly repeats.", "note": "This is one small glass. Its step scatters from glass to glass by 0.6 to 1.2 V, depending on the layer, so only the mean of many is a prediction. A state's shares are of its weight inside VASP's PAW spheres, and another division would give other shares.", "zero_of_the_shifts": "The blank only adds HfO₂ to HfO₂, which should shift nothing, yet its vacuum step lies 0.21 ± 0.05 V from that of the stack with no layer, for an unknown cause. So the zero of these shifts is unsure by about that much, and those from the blank were mostly more negative than the measured ones.", "threshold_shift_of_all_cells_V": {"mean": -0.266, "standard_error": 0.08, "cells": 127, "mean_from_the_stack_with_no_layer": -0.051}, "r2SCAN": {"vacuum_step_hafnia_less_silica_eV": -2.568, "slab_gap_eV": 3.726, "highest_filled_state_shares": {"Si": 0.01, "O": 0.94, "Hf": 0.02, "Gd": 0.04}, "lowest_empty_state_shares": {"Si": 0.0, "O": 0.14, "Hf": 0.85, "Gd": 0.0}, "threshold_shift_V": 1.416, "largest_force_left_eV_per_angstrom": 0.056, "dopants": {"Gd": {"effective_coordination_number": 5.28, "oxygen_bond_angstrom": 2.284, "share_of_its_oxygens_on_Si": 0.59, "share_of_its_oxygens_on_Hf": 0.77}}, "Si_O_Si_bridges": 39, "oxygens_on_one_Si": 18, "O_O_bonds": 0}, "structure_from_the_learned_potentials": {"cell_angstrom": [10.5, 10.5, 28.0], "elements": "Si O O O O Si O Si O O O O O O O O Si O O O O Si Si O Si Si Si Si O O O O O O O O O Si O O O Si Si O O O Si O Si Si Si Si O O Si O O O O O O O Si Si O O Si Si O Si O O Hf O O O Hf O O Hf O Hf Hf Hf O O O Hf Hf Hf O O O O O O O O O O O Hf O Hf Hf O O O Hf Hf O Hf O Hf O O O O O Hf Hf O O O O O Hf O O O O Hf Hf O Hf O O O O O O O Hf Hf O Gd O O O O Gd Gd Gd O", "tags": "1111100110011010000000000111011101111111110010011001101101101011000000012121111111212112121212121221222211211111112122222122211122122111222212221111111111", "positions_angstrom": [[2.73, 9.245, 13.909], [6.339, 3.901, 11.624], [10.411, 9.877, 12.532], [0.06, 5.974, 11.826], [4.13, 0.176, 10.417], [8.188, 0.898, 6.814], [1.486, 5.811, 5.166], [4.106, 0.75, 11.982], [9.408, 1.333, 11.163], [5.612, 6.841, 7.162], [10.018, 4.666, 8.425], [8.456, 3.588, 10.163], [9.677, 2.383, 15.377], [2.063, 1.444, 7.786], [8.952, 9.314, 10.301], [3.98, 1.221, 5.837], [5.26, 0.381, 6.408], [0.76, 6.857, 7.481], [5.217, 0.581, 8.008], [10.128, 4.132, 5.918], [8.543, 2.496, 7.141], [6.962, 6.324, 7.961], [1.515, 7.2, 6.075], [6.756, 0.891, 6.002], [4.861, 9.972, 9.116], [1.086, 4.972, 11.136], [9.786, 2.626, 10.268], [6.566, 0.883, 13.848], [9.312, 0.175, 5.84], [4.138, 8.591, 14.388], [8.19, 6.454, 15.661], [1.863, 8.096, 13.206], [3.102, 7.544, 6.288], [2.26, 5.052, 12.271], [6.266, 0.28, 15.36], [1.869, 9.867, 15.22], [6.282, 9.398, 9.716], [0.437, 3.343, 15.519], [0.949, 10.427, 10.158], [10.409, 1.922, 8.928], [6.622, 5.398, 9.292], [6.374, 3.966, 13.256], [1.259, 4.335, 5.879], [4.125, 8.691, 8.423], [1.617, 5.599, 9.74], [7.865, 5.227, 7.095], [2.407, 1.551, 6.155], [8.094, 0.661, 13.566], [7.853, 6.286, 13.034], [0.943, 5.465, 8.302], [9.067, 4.085, 7.174], [7.792, 9.177, 9.163], [0.497, 3.472, 10.965], [0.387, 9.993, 7.705], [10.034, 10.306, 11.058], [5.574, 0.446, 12.668], [1.448, 0.438, 5.459], [8.315, 0.696, 17.176], [6.388, 2.557, 14.143], [7.754, 7.709, 8.393], [3.752, 2.295, 12.258], [8.077, 10.421, 8.16], [7.346, 4.718, 10.594], [9.273, 7.483, 15.139], [0.643, 8.482, 5.522], [5.111, 9.277, 6.083], [0.287, 9.986, 6.081], [4.492, 8.036, 6.966], [2.027, 2.975, 5.421], [0.948, 0.635, 8.706], [1.867, 4.512, 7.382], [8.596, 6.048, 19.195], [8.474, 9.643, 21.296], [0.474, 6.252, 18.384], [4.593, 9.636, 22.782], [5.95, 2.443, 18.291], [2.221, 9.801, 17.235], [3.398, 4.3, 17.119], [8.871, 9.051, 15.361], [2.47, 2.529, 17.342], [3.085, 7.992, 17.17], [4.598, 7.787, 18.563], [0.639, 0.881, 22.393], [1.013, 6.399, 13.529], [7.359, 0.894, 21.013], [8.779, 9.668, 19.318], [0.327, 7.158, 15.501], [5.891, 0.889, 22.407], [7.301, 6.067, 17.39], [3.231, 6.127, 21.302], [8.134, 7.992, 17.631], [1.784, 9.629, 22.82], [5.695, 7.436, 16.572], [4.593, 6.13, 22.784], [3.428, 6.119, 19.069], [1.786, 6.126, 22.821], [3.418, 9.648, 19.134], [7.038, 6.142, 22.834], [1.788, 2.627, 22.82], [9.101, 2.605, 19.14], [4.643, 4.386, 20.819], [0.641, 7.879, 22.397], [4.639, 0.884, 20.821], [0.64, 4.379, 22.396], [4.93, 6.847, 14.73], [0.714, 3.831, 17.138], [4.596, 2.638, 22.776], [6.531, 7.089, 13.523], [9.754, 0.764, 18.645], [9.759, 7.872, 18.753], [3.636, 0.887, 17.097], [4.856, 0.849, 18.744], [0.672, 4.605, 14.58], [9.88, 4.502, 18.667], [9.886, 0.893, 20.809], [8.553, 4.392, 17.242], [9.891, 7.888, 20.814], [4.644, 7.878, 20.824], [9.844, 9.642, 22.767], [5.89, 4.389, 22.409], [8.476, 6.142, 21.302], [9.232, 7.086, 13.526], [7.361, 7.89, 21.016], [7.039, 2.64, 22.829], [7.036, 9.64, 22.826], [3.005, 10.418, 12.848], [4.826, 4.421, 18.559], [5.874, 9.677, 18.22], [2.112, 0.879, 21.005], [9.845, 6.137, 22.775], [3.469, 2.627, 19.162], [8.474, 2.643, 21.298], [3.229, 9.63, 21.303], [0.435, 9.268, 17.952], [7.227, 9.58, 16.679], [5.893, 6.196, 18.899], [9.888, 4.391, 20.813], [2.117, 7.877, 21.012], [7.361, 4.396, 21.018], [2.113, 4.378, 21.007], [1.097, 1.163, 17.914], [9.847, 2.639, 22.769], [5.892, 7.886, 22.411], [3.229, 2.63, 21.298], [2.995, 6.033, 14.792], [3.126, 3.75, 13.699], [7.746, 4.747, 13.66], [5.092, 4.769, 13.856], [7.875, 6.018, 11.431], [1.884, 2.512, 15.327], [7.364, 2.753, 16.47], [9.961, 0.256, 14.348], [2.022, 6.078, 16.819], [6.014, 4.575, 16.858]]}, "structure_after_r2SCAN": {"cell_angstrom": [10.5, 10.5, 28.0], "elements": "Si O O O O Si O Si O O O O O O O O Si O O O O Si Si O Si Si Si Si O O O O O O O O O Si O O O Si Si O O O Si O Si Si Si Si O O Si O O O O O O O Si Si O O Si Si O Si O O Hf O O O Hf O O Hf O Hf Hf Hf O O O Hf Hf Hf O O O O O O O O O O O Hf O Hf Hf O O O Hf Hf O Hf O Hf O O O O O Hf Hf O O O O O Hf O O O O Hf Hf O Hf O O O O O O O Hf Hf O Gd O O O O Gd Gd Gd O", "tags": "1111100110011010000000000111011101111111110010011001101101101011000000012121111111212112121212121221222211211111112122222122211122122111222212221111111111", "positions_angstrom": [[2.638, 8.981, 13.816], [6.24, 3.756, 11.516], [10.442, 9.744, 12.488], [0.016, 5.789, 11.798], [4.053, 0.104, 10.385], [8.188, 0.898, 6.814], [1.486, 5.811, 5.166], [4.011, 0.548, 11.965], [9.385, 1.242, 11.174], [5.612, 6.841, 7.162], [10.018, 4.666, 8.425], [8.402, 3.478, 10.115], [9.48, 2.12, 15.271], [2.063, 1.444, 7.786], [8.967, 9.254, 10.271], [3.98, 1.221, 5.837], [5.26, 0.381, 6.408], [0.76, 6.857, 7.481], [5.217, 0.581, 8.008], [10.128, 4.132, 5.918], [8.543, 2.496, 7.141], [6.962, 6.324, 7.961], [1.515, 7.2, 6.075], [6.756, 0.891, 6.002], [4.861, 9.972, 9.116], [1.069, 4.826, 11.09], [9.728, 2.526, 10.247], [6.49, 0.602, 13.769], [9.312, 0.175, 5.84], [4.051, 8.337, 14.307], [8.153, 6.078, 15.624], [1.783, 7.825, 13.107], [3.102, 7.544, 6.288], [2.2, 4.834, 12.274], [6.2, 0.061, 15.322], [1.766, 9.517, 15.152], [6.285, 9.413, 9.727], [0.285, 3.011, 15.445], [0.964, 10.422, 10.157], [10.347, 1.857, 8.898], [6.581, 5.343, 9.244], [6.296, 3.726, 13.149], [1.259, 4.335, 5.879], [4.125, 8.691, 8.423], [1.626, 5.53, 9.747], [7.865, 5.227, 7.095], [2.407, 1.551, 6.155], [8.007, 0.303, 13.508], [7.774, 6.061, 12.978], [0.943, 5.465, 8.302], [9.067, 4.085, 7.174], [7.788, 9.174, 9.152], [0.467, 3.342, 10.917], [0.387, 9.993, 7.705], [10.046, 10.232, 11.031], [5.462, 0.161, 12.636], [1.448, 0.438, 5.459], [8.24, 0.279, 17.077], [6.343, 2.288, 13.997], [7.754, 7.709, 8.393], [3.7, 2.085, 12.292], [8.077, 10.421, 8.16], [7.271, 4.592, 10.514], [9.195, 7.148, 15.102], [0.643, 8.482, 5.522], [5.111, 9.277, 6.083], [0.287, 9.986, 6.081], [4.492, 8.036, 6.966], [2.027, 2.975, 5.421], [0.948, 0.635, 8.706], [1.867, 4.512, 7.382], [8.434, 5.618, 19.073], [8.342, 9.182, 21.149], [0.294, 5.816, 18.294], [4.462, 9.175, 22.636], [5.783, 2.001, 18.207], [2.077, 9.351, 17.141], [3.3, 3.792, 16.913], [8.743, 8.7, 15.329], [2.322, 2.061, 17.198], [2.978, 7.579, 17.072], [4.489, 7.349, 18.423], [0.508, 0.42, 22.246], [0.952, 6.148, 13.502], [7.227, 0.433, 20.866], [8.642, 9.231, 19.192], [0.255, 6.874, 15.46], [5.759, 0.428, 22.26], [7.161, 5.639, 17.275], [3.1, 5.666, 21.155], [7.916, 7.593, 17.559], [1.653, 9.168, 22.674], [5.54, 6.98, 16.468], [4.462, 5.67, 22.637], [3.283, 5.652, 18.897], [1.654, 5.665, 22.674], [3.28, 9.215, 19.019], [6.907, 5.682, 22.688], [1.657, 2.167, 22.673], [8.964, 2.155, 19.018], [4.512, 3.925, 20.672], [0.51, 7.418, 22.251], [4.508, 0.423, 20.674], [0.509, 3.918, 22.25], [4.806, 6.574, 14.607], [0.585, 3.386, 17.092], [4.465, 2.177, 22.629], [6.462, 6.856, 13.501], [9.642, 0.316, 18.541], [9.583, 7.434, 18.618], [3.484, 0.435, 16.977], [4.696, 0.405, 18.608], [0.622, 4.327, 14.607], [9.722, 4.068, 18.549], [9.755, 0.432, 20.662], [8.419, 3.987, 17.133], [9.759, 7.427, 20.667], [4.512, 7.418, 20.677], [9.712, 9.182, 22.62], [5.758, 3.928, 22.262], [8.345, 5.681, 21.155], [9.155, 6.828, 13.489], [7.23, 7.43, 20.869], [6.908, 2.179, 22.682], [6.904, 9.179, 22.679], [2.905, 10.185, 12.791], [4.686, 3.962, 18.406], [5.721, 9.255, 18.076], [1.981, 0.418, 20.858], [9.713, 5.676, 22.628], [3.292, 2.182, 19.024], [8.343, 2.182, 21.151], [3.098, 9.169, 21.157], [0.293, 8.816, 17.858], [7.125, 9.219, 16.576], [5.738, 5.747, 18.778], [9.756, 3.93, 20.666], [1.985, 7.417, 20.865], [7.23, 3.935, 20.871], [1.981, 3.918, 20.86], [0.958, 0.703, 17.782], [9.715, 2.178, 22.622], [5.761, 7.425, 22.264], [3.098, 2.17, 21.152], [2.898, 5.768, 14.711], [3.022, 3.498, 13.741], [7.674, 4.501, 13.549], [5.034, 4.514, 13.818], [7.818, 5.861, 11.379], [1.658, 2.084, 15.213], [7.24, 2.314, 16.327], [9.901, -0.037, 14.349], [1.91, 5.637, 16.77], [5.894, 4.131, 16.773]]}, "run_times": ["melt and quench of 2 cells with the learned potential PET-MAD, 64 runs (154 atoms): 1,945 to 4,539 s each on 4 vCPUs (AMD EPYC, Intel Xeon).", "r²SCAN relaxation in VASP, 128 runs (154 atoms): 628 to 22,147 s each on 16 vCPUs (AMD EPYC, Intel Xeon).", "HSE06 single point in VASP, 4 runs (154 atoms): 990 to 1,889 s each on 16 vCPUs (AMD EPYC)."]}